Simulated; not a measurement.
{"formula": "Mg2CdZnSe4", "space_group": "I-42m", "property": "point defect", "of": {"defect": "Cd on Zn's site"}, "method": {"name": "r²SCAN+rVV10 supercell at one k-point, searched from several starting structures in PBEsol, corrected for its size, and set against HSE06's band edges", "program": "VASP 6.6.1, with our DFT code for the band edges and the permittivity, and pydefect 0.10.1 for the correction", "known_error": "This sort of defect wasn't checked systematically, but donors' levels deeper than 0.1 eV were 0.4 eV from measured ones on average, and anion vacancies' 0.6 eV; formation energies were 0.5 eV off for Schottky and Frenkel pairs, nearly all in halides, and a like calculation of neutral oxygen vacancies was 0.8 eV off."}, "notes": ["Charges from +2 to −2 were calculated, in a supercell of 48 atoms whose images lie 11.0 Å apart. There, at one mean-value k-point, away from Γ, VASP relaxed 15 defect structures with PBEsol, and then, with r²SCAN+rVV10, the best at each charge that the defect held. A relaxation stops, often at its first step in the second functional, once it is predicted to gain under 4 meV more in the first or 8 meV in the second, and that gain is counted. One that runs out of steps may have up to 50 meV left. The size correction (after Kumagai and Oba) uses a static permittivity of 7.9 to 8.1 by axis.", "An electron that might trap itself beside it wasn't sought. Only the nearest neighbours are listed, so longer bonds may be left out. HSE06 often makes so wide a gap too narrow, by a few tenths of an eV or, in the widest, by over 2 eV, so levels may lie further from one edge or both than is given, and one just inside the true gap may be missed. The edges' error also passes into the formation energies of charged states, and of those with a shallow or localised carrier.", "The remaining notes are on the crystal's structure and ground state.", "The gap in r²SCAN+rVV10 is typically 20 to 30% too narrow, by our tests."], "values": {"host_band_gap_eV": 2.71, "stable_charges": [0], "transition_levels": [], "formation_energy_with_fermi_level_at_valence_band_top_eV": {"+2": 0.72, "0": 0.02}, "formation_energy_with_fermi_level_in_mid_gap_eV": 0.02, "growth_for_these_energies": {"favours_the_defect": "most", "chemical_potentials_from_elements_at_0_K_eV": {"Cd": 0.0, "Zn": -0.2}, "in_equilibrium_with": ["the phases into which the crystal would decompose, in its place", "solid CdSe from the Materials Project", "solid ZnSe from the Materials Project"]}}, "structure": {"cell": {"a": 5.918, "c": 11.706}, "sites": [["Mg", "4d", 0, 0.5, 0.25], ["Cd", "2a", 0, 0, 0], ["Zn", "2b", 0, 0, 0.5], ["Se", "8i", 0.2359, 0.2359, 0.3755]], "relaxed_in": "r²SCAN+rVV10", "starting_structure": "a calculated one from the Alexandria database"}, "ground_state": {"method": "r²SCAN+rVV10", "program": "our DFT code", "energy_above_hull_meV_per_atom": 20, "magnetic_order": "none"}, "notes_on_the_results": {"notes": ["Aligned by the mean electrostatic potential, HSE06's valence-band top lies 0.32 eV below r²SCAN+rVV10's, and its conduction-band bottom 0.17 eV above r²SCAN+rVV10's, whose gap is 2.22 eV with the supercell's settings. Unless it is said below, a deep level stays put while those edges move, so its depth changes by that edge's shift.", "The defect is neutral at every Fermi level, with no level in the gap. No positive state was found to be stable in the gap (though the crossing (+2/0) lies only 0.35 eV inside the valence band).", "At a charge of 0, it has 4 Se at 2.62 Å, where Zn had 4 Se at 2.45 Å.", "At a charge of +2 it or the atoms near it can rearrange, but the best such structure that was found misses being stable by 0.70 eV where it comes nearest: it has 4 Se at 2.51 to 2.78 Å, where Zn had 4 Se at 2.45 Å, and lies 0.7 Å off the site, and 2 Se atoms have moved 0.8 Å off their sites, and two Se have formed a bond of 2.45 Å.", "These energies put the crystal 20 meV per atom above its competing phases of other formulas, which is within the functional's error, so it is taken as level with them, which narrows the chemical potentials' range or fixes them."]}, "run_times": {"this_property": ["Our DFT code, r²SCAN single point, 2 runs (8 atoms): 6 s (75 k-points) and 11 s (200 k-points) on 4 vCPUs.", "Our DFT code, r²SCAN single point with band energies, 3 runs (8 atoms): from 5 s (75 k-points, bands at 3 k-points) to 17 s (75 k-points, bands at 49 k-points) on 4 vCPUs, summing to 30 s.", "Our DFT code, HSE06 single point (8 atoms, 75 k-points): 55 s on 16 vCPUs (AMD EPYC).", "Our DFT code, r²SCAN DFPT Γ-point phonons, permittivity and Born charges with their ground state (8 atoms, 75 k-points, further k-points of its own for the field's response): 23 s on 16 vCPUs (AMD EPYC).", "pydefect, finite-size charge corrections, 15 runs: 3 to 4 s each on 4 vCPUs (AMD EPYC), summing to 47 s.", "Its runs, timed or not, include those on the perfect crystal, and any on an element, but not those behind its hull of competing phases."]}}